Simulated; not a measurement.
{"formula": "LaTi6O12", "space_group": "Cm", "property": "electric field gradients and quadrupole couplings", "method": {"name": "r²SCAN+U (U = 1.4 eV on Ti)", "program": "dft", "known_error": "In our tests on 74 crystals, none a known magnet or with a U, 83 quadrupole couplings lay typically 10% from the measured ones, but small ones can be far off, and in four salts with nearly degenerate d orbitals Fe's Mössbauer splittings were mostly 1.6 to 3 times too large."}, "notes": ["The gradients are for atoms at rest. Vzz is the tensor's principal value of largest size. A coupling is the size of eQVzz/h, for the isotope's tabulated quadrupole moment Q (Stone, IAEA, INDC(NDS)-0833, 2021). A site's number counts its element's sites in the structure's order.", "The gradients are those of the magnetic state, whose order, uneven filling of the orbitals or slight distortion can give a site a gradient or an asymmetry that the structure's symmetry forbids. Where it makes a site's atoms differ, the largest is given. An NQR line leaves out the hyperfine field of that order, which would split it.", "The remaining notes are on the crystal's structure and ground state.", "r²SCAN+U can choose the wrong magnetic order, or give one to a crystal that really has none.", "A U can give moments to a compound with one d electron that really has none, as it does the metal SrVO₃, and VO₂, whose ions really pair.", "With a U, an order of the d orbitals can distort a crystal far more than it really does."], "caution": "Some of these results are doubtful; see the notes after them.", "structure": {"cell": {"a": 13.691, "b": 9.012, "c": 9.476, "beta": 130.76}, "sites": [["La", "4b", 0, 0.2352, 0], ["Ti", "2a", 0.1593, 0, 0.8387], ["Ti", "2a", 0.3625, 0, 0.5547], ["Ti", "2a", 0.6489, 0, 0.4782], ["Ti", "2a", 0.8312, 0, 0.1953], ["Ti", "4b", 0.1368, 0.1587, 0.4803], ["Ti", "4b", 0.1611, 0.3306, 0.8273], ["Ti", "4b", 0.342, 0.1671, 0.2064], ["Ti", "4b", 0.3507, 0.3356, 0.5455], ["O", "2a", 0.1349, 0, 0.6169], ["O", "2a", 0.1689, 0, 0.3689], ["O", "2a", 0.209, 0, 0.0878], ["O", "2a", 0.4537, 0, 0.2747], ["O", "2a", 0.5453, 0, 0.7635], ["O", "2a", 0.7876, 0, 0.9486], ["O", "2a", 0.8448, 0, 0.6884], ["O", "2a", 0.8634, 0, 0.4255], ["O", "4b", 0.0397, 0.1774, 0.7705], ["O", "4b", 0.135, 0.3347, 0.6096], ["O", "4b", 0.1552, 0.3273, 0.3499], ["O", "4b", 0.2005, 0.3234, 0.0822], ["O", "4b", 0.2954, 0.1777, 0.9496], ["O", "4b", 0.3351, 0.1761, 0.6762], ["O", "4b", 0.3649, 0.1735, 0.4197], ["O", "4b", 0.4574, 0.3293, 0.2674]], "relaxed_in": "r²SCAN+U (U = 1.4 eV on Ti)", "starting_structure": "a calculated one from the Materials Project"}, "values": {"sites": {"La": {"Vzz_1e21_V_per_m2": 27.5, "asymmetry": 0.08, "Vzz_axis": "along b", "isotope": "139La", "quadrupole_coupling_size_MHz": 137, "highest_NQR_line_MHz": 29.3}, "Ti1": {"Vzz_1e21_V_per_m2": -0.53, "asymmetry": 0.72, "isotope": "49Ti", "quadrupole_coupling_size_MHz": 3.18, "highest_NQR_line_MHz": 0.643}, "Ti2": {"Vzz_1e21_V_per_m2": 2.47, "asymmetry": 0.06, "isotope": "49Ti", "quadrupole_coupling_size_MHz": 14.7, "highest_NQR_line_MHz": 3.15}, "Ti3": {"Vzz_1e21_V_per_m2": 2.08, "asymmetry": 0.95, "isotope": "49Ti", "quadrupole_coupling_size_MHz": 12.4, "highest_NQR_line_MHz": 2.41}, "Ti4": {"Vzz_1e21_V_per_m2": 1.66, "asymmetry": 0.1, "isotope": "49Ti", "quadrupole_coupling_size_MHz": 9.91, "highest_NQR_line_MHz": 2.12}, "Ti5": {"Vzz_1e21_V_per_m2": 2.65, "asymmetry": 0.74, "isotope": "49Ti", "quadrupole_coupling_size_MHz": 15.8, "highest_NQR_line_MHz": 3.19}, "Ti6": {"Vzz_1e21_V_per_m2": 1.58, "asymmetry": 1.0, "isotope": "49Ti", "quadrupole_coupling_size_MHz": 9.44, "highest_NQR_line_MHz": 1.81}, "Ti7": {"Vzz_1e21_V_per_m2": -3.04, "asymmetry": 0.72, "isotope": "49Ti", "quadrupole_coupling_size_MHz": 18.1, "highest_NQR_line_MHz": 3.67}, "Ti8": {"Vzz_1e21_V_per_m2": 3.28, "asymmetry": 0.54, "isotope": "49Ti", "quadrupole_coupling_size_MHz": 19.6, "highest_NQR_line_MHz": 4.07}, "O1": {"Vzz_1e21_V_per_m2": -1.57, "asymmetry": 0.6, "isotope": "17O", "quadrupole_coupling_size_MHz": 0.971, "highest_NQR_line_MHz": 0.275}, "O2": {"Vzz_1e21_V_per_m2": -2.28, "asymmetry": 0.02, "isotope": "17O", "quadrupole_coupling_size_MHz": 1.41, "highest_NQR_line_MHz": 0.423}, "O3": {"Vzz_1e21_V_per_m2": -2.6, "asymmetry": 0.01, "isotope": "17O", "quadrupole_coupling_size_MHz": 1.61, "highest_NQR_line_MHz": 0.482}, "O4": {"Vzz_1e21_V_per_m2": -2.27, "asymmetry": 0.74, "isotope": "17O", "quadrupole_coupling_size_MHz": 1.41, "highest_NQR_line_MHz": 0.388}, "O5": {"Vzz_1e21_V_per_m2": -2.05, "asymmetry": 0.17, "isotope": "17O", "quadrupole_coupling_size_MHz": 1.27, "highest_NQR_line_MHz": 0.378}, "O6": {"Vzz_1e21_V_per_m2": -1.81, "asymmetry": 0.34, "isotope": "17O", "quadrupole_coupling_size_MHz": 1.12, "highest_NQR_line_MHz": 0.329}, "O7": {"Vzz_1e21_V_per_m2": -1.86, "asymmetry": 0.69, "isotope": "17O", "quadrupole_coupling_size_MHz": 1.15, "highest_NQR_line_MHz": 0.321}, "O8": {"Vzz_1e21_V_per_m2": -1.37, "asymmetry": 0.52, "isotope": "17O", "quadrupole_coupling_size_MHz": 0.845, "highest_NQR_line_MHz": 0.242}, "O9": {"Vzz_1e21_V_per_m2": -1.43, "asymmetry": 0.69, "isotope": "17O", "quadrupole_coupling_size_MHz": 0.886, "highest_NQR_line_MHz": 0.247}, "O10": {"Vzz_1e21_V_per_m2": -2.27, "asymmetry": 0.07, "isotope": "17O", "quadrupole_coupling_size_MHz": 1.41, "highest_NQR_line_MHz": 0.421}, "O11": {"Vzz_1e21_V_per_m2": -1.62, "asymmetry": 0.74, "isotope": "17O", "quadrupole_coupling_size_MHz": 1.0, "highest_NQR_line_MHz": 0.277}, "O12": {"Vzz_1e21_V_per_m2": -1.39, "asymmetry": 0.62, "isotope": "17O", "quadrupole_coupling_size_MHz": 0.863, "highest_NQR_line_MHz": 0.243}, "O13": {"Vzz_1e21_V_per_m2": 1.52, "asymmetry": 0.84, "isotope": "17O", "quadrupole_coupling_size_MHz": 0.942, "highest_NQR_line_MHz": 0.256}, "O14": {"Vzz_1e21_V_per_m2": -2.27, "asymmetry": 0.74, "isotope": "17O", "quadrupole_coupling_size_MHz": 1.4, "highest_NQR_line_MHz": 0.388}, "O15": {"Vzz_1e21_V_per_m2": -1.86, "asymmetry": 0.47, "isotope": "17O", "quadrupole_coupling_size_MHz": 1.15, "highest_NQR_line_MHz": 0.331}, "O16": {"Vzz_1e21_V_per_m2": -1.45, "asymmetry": 0.71, "isotope": "17O", "quadrupole_coupling_size_MHz": 0.895, "highest_NQR_line_MHz": 0.248}}}, "ground_state": {"method": "r²SCAN+U", "program": "dft", "energy_above_hull_meV_per_atom": 62, "magnetic_order": "ferromagnetic", "kind_of_order_is_decided_in_this_method": false}, "notes_on_the_results": {"notes": ["Among the atoms of La, Vzz lies along 2 different directions.", "Where the asymmetry is near 1, Vzz's sign and axis say little.", "The remaining notes are on the crystal's structure and ground state.", "The crystal's relaxation began in space group C2/m with 38 atoms in the primitive cell, and didn't keep that symmetry.", "Learned potentials relaxed some other structures of this formula and put them higher, and DFT didn't calculate them, so one may still be lower.", "The magnetic order is undecided, since the lowest states are too close to rank with confidence.", "The gap depends on the order: in r²SCAN+U and on the same k-points, another state, with opposed spins and no net moment, has a gap that is 0.05 eV wider.", "The electrons with a U may settle in several states, and this is the lowest that a search found in this cell."]}, "run_times": {"this_property": ["r²SCAN+U single point with electric field gradients (38 atoms, 100 k-points, spin-polarised): 2.2 min on 16 vCPUs (AMD EPYC)."]}}